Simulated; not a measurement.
{"formula": "YAlO3", "space_group": "Pnma", "property": "infrared spectrum", "method": {"name": "r²SCAN, from the harmonic vibrations at Γ and the Born charges", "program": "dft", "known_error": "In our tests of r²SCAN on 200 measured infrared and Raman lines of 41 crystals, half of the frequencies were within 1.6% and nine in ten within 7%, soft ones worst, but no intensity was compared with a measurement."}, "notes": ["By symmetry, the optical modes are 7Ag + 5B1g + 7B2g + 5B3g, seen in Raman spectra alone; 9B1u + 7B2u + 9B3u, seen in infrared spectra alone; and 8Au, seen in neither.", "The lines are at their harmonic, transverse frequencies. Stability away from Γ wasn't calculated. Only some are described one by one, mostly the strongest. Intensities are areas, averaged over directions and for a mole of the formula as it's written. A relative one has the largest as 100, and is null where symmetry forbids the line. Brackets give the direction of the field that is absorbed. Only the main shares of the kinetic energy are given. A line with no motion named may still stretch bonds.", "The remaining notes are on the crystal's structure and ground state.", "The gap in r²SCAN is typically 20 to 30% too narrow, by our tests."], "caution": "Some of these results are doubtful; see the notes after them.", "values": {"infrared_active_lines": 25, "strongest_line_cm-1": 442, "its_intensity_km_per_mol": 757, "total_intensity_km_per_mol": 4313, "highest_polar_longitudinal_frequency_cm-1": 762, "lines": [{"frequency_cm-1": 130, "symmetry": "Au", "relative_intensity": null, "raman_active": false, "kinetic_energy": "Y 89%"}, {"frequency_cm-1": 224, "symmetry": "B2u (∥ b)", "relative_intensity": 55, "raman_active": false, "kinetic_energy": "O 53%, Y 37%"}, {"frequency_cm-1": 234, "symmetry": "B1u (∥ c)", "relative_intensity": 61, "raman_active": false, "kinetic_energy": "O 45%, Y 42%"}, {"frequency_cm-1": 252, "symmetry": "B3u (∥ a)", "relative_intensity": 56, "raman_active": false, "kinetic_energy": "Y 46%, O 39%, Al 15%"}, {"frequency_cm-1": 437, "symmetry": "B1u (∥ c)", "relative_intensity": 65, "raman_active": false, "kinetic_energy": "Al 51%, O 48%", "motion": "stretches Al–O"}, {"frequency_cm-1": 442, "symmetry": "B3u (∥ a)", "relative_intensity": 100, "raman_active": false, "kinetic_energy": "Al 61%, O 39%", "motion": "stretches Al–O"}, {"frequency_cm-1": 446, "symmetry": "B2u (∥ b)", "relative_intensity": 94, "raman_active": false, "kinetic_energy": "Al 63%, O 37%", "motion": "stretches Al–O"}, {"frequency_cm-1": 478, "symmetry": "B1u (∥ c)", "relative_intensity": 36, "raman_active": false, "kinetic_energy": "O 65%, Al 35%", "motion": "stretches Al–O"}, {"frequency_cm-1": 486, "symmetry": "B2u (∥ b)", "relative_intensity": 16, "raman_active": false, "kinetic_energy": "Al 93%", "motion": "stretches Al–O"}, {"frequency_cm-1": 737, "symmetry": "B3g", "relative_intensity": null, "raman_active": true, "kinetic_energy": "O 100%", "motion": "stretches Al–O"}], "all_absorbing_lines_cm-1": [164, 170, 224, 234, 252, 265, 343, 365, 381, 394, 425, 433, 437, 442, 446, 478, 486, 502, 560, 578, 607, 630, 652, 659, 674], "their_relative_intensities": [2, 2, 55, 61, 56, 1, 4, 3, 6, 8, 10, 0, 65, 100, 94, 36, 16, 15, 4, 1, 1, 8, 16, 6, 0]}, "structure": {"cell": {"a": 5.326, "b": 7.378, "c": 5.18}, "sites": [["Y", "4c", 0.0528, 0.25, 0.4879], ["Al", "4a", 0, 0, 0], ["O", "4c", 0.4783, 0.25, 0.584], ["O", "8d", 0.2066, 0.5443, 0.7063]], "relaxed_in": "r²SCAN", "starting_structure": "a calculated one from the Materials Project"}, "ground_state": {"method": "r²SCAN", "program": "dft", "energy_above_hull_meV_per_atom": 0, "magnetic_order": "none"}, "notes_on_the_results": {"notes": ["The measured lines, matched by symmetry and order, are from Bugnon et al. (arXiv:2403.18392; at 300 K).", "The second strongest line, at 446 cm⁻¹, is 94% as strong as the strongest, so a small error could make them change places.", "The Born charges, as means over directions and each element's atoms, are 3.87 for Y, 2.97 for Al and −2.28 for O."]}, "run_times": {"this_property": ["r²SCAN DFPT Γ-point phonons, permittivity and Born charges with their ground state (20 atoms, 54 k-points): 2.6 min on 16 vCPUs (AMD EPYC)."]}}